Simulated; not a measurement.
{"material": "amorphous SiO₂/largely crystalline HfO₂ with an oxide layer of 75% Nb and 25% Th", "family": "dipole layers between amorphous silica and largely crystalline hafnia", "design": {"dopant": "Nb", "codopant": "Th", "share": 25}, "added_cations_1e14_per_cm2": {"Nb": 5.44, "Th": 1.81}, "method": "Learned potentials made this structure. NEP89 quenched the two films, and PET-MAD relaxed them, and then, with every mass set to 25 u, melted the middle of the stack at 5000 K, held it at 3200 K for 4.5 ps, cooled it to 1400 K in 9 ps and then to 100 K, and relaxed it. r²SCAN at 500 eV (PAW, Γ point, dipole correction) then relaxed it for up to 12 steps, towards 0.12 eV/Å. Atoms tagged 0 stayed where the potentials put them, and those tagged 2 moved as one body. The undoped stacks' and crystalline oxides' values were calculated beforehand in the DFT code, with the same PAW files. A threshold shift is the vacuum step of a blank, which is the same stack with a layer of HfO₂, less this stack's.", "check_against_measurements": "This method missed its check: for six elements, differences between mean shifts were 0.32 V off, where 0.25 was allowed and predicting no change gives 0.44. That supports a large change's direction, and not its size. The other quantities are unchecked. No measured shift was compared for Nb. No measured shift was compared for Th.", "limits": "There is no silicon channel, gate metal or fixed charge, and the layer was put at the interface by hand. The potentials have no explicit long-range electrostatics. PET-MAD's energies favour large dipoles more than r²SCAN's do, so it probably exaggerates differences between layers. The slab's free faces can set its gap. The melt's height is fixed by an assumed volume for each oxide, which the added thickness mostly repeats.", "note": "This is one small glass. Its step scatters from glass to glass by 0.6 to 1.2 V, depending on the layer, so only the mean of many is a prediction. A state's shares are as the DFT code divides it among the atoms, and another division would give other shares.", "zero_of_the_shifts": "The blank only adds HfO₂ to HfO₂, which should shift nothing, yet its vacuum step lies 0.26 ± 0.05 V from that of the stack with no layer, for an unknown cause. So the zero of these shifts is unsure by about that much, and those from the blank were mostly more negative than the measured ones. This layer's mean shift is negative from the blank and positive from the stack with no layer, so the calculation doesn't show which way it moves a threshold.", "threshold_shift_of_all_cells_V": {"mean": -0.131, "standard_error": 0.058, "cells": 126, "mean_from_the_stack_with_no_layer": 0.15}, "r2SCAN": {"vacuum_step_hafnia_less_silica_eV": -1.65, "slab_gap_eV": 2.5, "highest_filled_state_shares": {"O": 0.92, "Si": 0.08, "Hf": 0.0, "Nb": 0.0, "Th": 0.0}, "lowest_empty_state_shares": {"O": 0.32, "Si": 0.0, "Hf": 0.06, "Nb": 0.62, "Th": 0.0}, "threshold_shift_V": 0.281, "largest_force_left_eV_per_angstrom": 0.345, "dopants": {"Nb": {"effective_coordination_number": 5.21, "oxygen_bond_angstrom": 1.958, "share_of_its_oxygens_on_Si": 0.13, "share_of_its_oxygens_on_Hf": 0.73}, "Th": {"effective_coordination_number": 6.02, "oxygen_bond_angstrom": 2.34, "share_of_its_oxygens_on_Si": 0.4, "share_of_its_oxygens_on_Hf": 0.3}}, "Si_O_Si_bridges": 43, "oxygens_on_one_Si": 9, "O_O_bonds": 0}, "structure_from_the_learned_potentials": {"cell_angstrom": [10.5, 10.5, 30.0], "elements": "O O Si O O O O Si Si O O Si O O O Si O O Si Si Si O O Si O O O Si O O Si Si O O O O O Si Si O O O Si Si O O Si O O Si O O O O O O O O O Si O Si Si O O O O Si Si O O Si Hf O O O Hf Hf O O O Hf O Hf O Hf Hf O O Hf Hf O O O O Hf O O O O Hf Hf O Hf Hf O O O O O O O O O Hf Hf Hf Hf O O O O O Hf O O Hf O O O O Hf O O O Hf Hf O O O Hf O O O O Nb Nb Nb Nb O O O Th O O O O O O O O O O O O Nb Th O O O Nb", "tags": "100010111010110001101101111100110011101101010001000101011110010100001000112212121111212222222122211212122112112211121222122111111112122211221221111111111111111111111111111", "positions_angstrom": [[9.614, 2.242, 11.125], [0.514, 7.755, 8.145], [7.578, 5.099, 6.184], [5.448, 2.96, 7.538], [2.873, 9.283, 13.24], [6.96, 9.418, 5.967], [9.381, 7.557, 12.088], [9.351, 3.213, 12.429], [2.705, 0.49, 9.637], [1.35, 4.02, 5.599], [3.055, 8.037, 10.934], [0.034, 3.964, 6.584], [1.257, 1.142, 10.025], [5.274, 8.996, 12.124], [3.249, 5.728, 5.83], [6.077, 6.374, 8.438], [7.47, 6.648, 5.61], [9.942, 6.192, 9.952], [10.166, 0.948, 10.306], [3.808, 7.034, 6.594], [6.499, 3.945, 13.446], [5.788, 4.27, 12.056], [5.039, 7.69, 5.765], [10.252, 2.306, 15.188], [1.219, 6.371, 11.944], [9.834, 10.086, 11.163], [7.079, 2.714, 9.808], [5.041, 4.939, 10.823], [6.71, 7.757, 7.871], [0.316, 5.029, 7.775], [6.886, 1.22, 9.645], [3.67, 9.201, 11.864], [4.504, 6.445, 7.968], [2.979, 3.756, 7.671], [10.337, 2.638, 13.581], [3.477, 0.054, 10.981], [9.619, 4.791, 12.124], [4.164, 3.02, 8.495], [10.137, 6.217, 11.566], [0.3, 3.621, 15.942], [4.05, 3.232, 5.347], [2.021, 6.092, 9.482], [5.555, 2.891, 5.932], [9.381, 9.143, 12.441], [9.461, 0.794, 8.778], [3.743, 1.508, 8.903], [9.966, 0.881, 7.248], [6.799, 0.188, 10.852], [0.534, 10.145, 6.936], [2.902, 4.169, 6.08], [2.411, 9.718, 8.675], [5.99, 6.014, 10.018], [6.595, 4.036, 5.42], [7.719, 5.965, 17.13], [0.008, 2.388, 6.972], [8.763, 1.825, 15.623], [7.836, 9.54, 12.924], [3.741, 5.643, 11.483], [0.596, 0.937, 15.525], [0.559, 6.25, 8.786], [9.084, 4.483, 6.018], [6.421, 10.122, 12.326], [1.488, 8.949, 7.589], [4.446, 3.83, 9.833], [8.576, 0.774, 6.438], [6.12, 1.372, 5.756], [6.996, 5.216, 7.719], [7.029, 0.372, 6.693], [2.513, 6.526, 10.97], [2.605, 8.134, 6.704], [6.599, 0.377, 8.317], [6.583, 7.89, 6.246], [3.756, 7.315, 16.872], [5.71, 9.165, 20.854], [6.576, 5.574, 24.645], [1.657, 0.326, 22.839], [4.485, 3.899, 20.532], [2.768, 9.073, 23.121], [3.713, 0.647, 15.322], [9.433, 3.824, 22.64], [5.691, 4.113, 18.799], [1.682, 5.36, 19.33], [0.697, 0.489, 18.956], [9.527, 3.731, 20.542], [4.133, 2.076, 24.609], [2.05, 9.188, 19.181], [0.181, 0.322, 24.226], [4.187, 0.326, 22.645], [9.382, 2.075, 24.6], [2.77, 2.075, 23.13], [8.018, 5.573, 23.117], [9.38, 5.578, 24.596], [6.577, 9.069, 24.646], [8.142, 8.771, 17.483], [1.324, 2.074, 24.653], [5.432, 0.32, 24.23], [4.184, 3.823, 22.646], [8.405, 9.07, 20.841], [0.322, 5.785, 17.645], [6.903, 3.821, 22.838], [4.727, 7.444, 20.575], [5.431, 7.321, 24.223], [0.358, 9.168, 20.641], [5.431, 3.822, 24.231], [8.019, 2.073, 23.123], [5.618, 2.151, 20.473], [5.832, 0.207, 18.867], [1.654, 3.824, 22.84], [9.041, 7.022, 19.061], [1.166, 7.336, 19.447], [9.431, 7.322, 22.634], [6.904, 0.322, 22.836], [0.66, 3.584, 19.138], [3.034, 5.46, 20.86], [6.771, 2.101, 18.77], [0.179, 3.823, 24.229], [7.18, 9.238, 19.159], [2.768, 5.575, 23.123], [1.323, 5.576, 24.647], [9.435, 0.327, 22.638], [8.237, 5.436, 20.973], [4.182, 7.321, 22.639], [6.576, 2.07, 24.649], [4.568, 0.331, 20.538], [0.218, 5.552, 20.815], [3.06, 2.124, 21.046], [9.623, 0.399, 20.484], [8.206, 3.686, 18.984], [3.124, 9.137, 20.953], [6.279, 7.388, 19.104], [6.756, 5.406, 14.176], [0.179, 7.323, 24.221], [5.614, 5.589, 20.767], [1.65, 7.324, 22.829], [4.134, 9.071, 24.596], [8.018, 9.072, 23.115], [4.271, 3.92, 17.078], [8.321, 0.616, 18.92], [6.902, 7.323, 22.828], [1.325, 9.07, 24.646], [7.16, 5.55, 19.25], [9.383, 9.074, 24.591], [4.132, 5.576, 24.601], [0.42, 1.996, 20.952], [3.133, 0.53, 19.12], [1.368, 5.24, 16.053], [6.651, 6.607, 15.606], [1.768, 1.98, 19.573], [9.477, 7.069, 16.833], [6.546, 0.038, 15.908], [8.372, 2.063, 21.043], [10.215, 9.466, 13.782], [8.716, 10.083, 15.672], [5.32, 7.926, 15.693], [5.154, 5.633, 16.617], [5.556, 2.301, 17.041], [2.852, 3.997, 15.707], [3.176, 3.432, 18.893], [2.369, 6.894, 15.475], [10.469, 8.649, 16.546], [5.877, 0.734, 13.344], [5.596, 3.132, 14.518], [3.68, 7.714, 18.914], [7.855, 3.149, 13.051], [2.798, 5.589, 17.624], [10.015, 7.393, 20.584], [1.797, 9.599, 15.089], [2.598, 9.03, 17.16], [8.186, 7.659, 15.257], [10.303, 6.199, 15.33], [5.392, 1.254, 15.164]]}, "structure_after_r2SCAN": {"cell_angstrom": [10.5, 10.5, 30.0], "elements": "O O Si O O O O Si Si O O Si O O O Si O O Si Si Si O O Si O O O Si O O Si Si O O O O O Si Si O O O Si Si O O Si O O Si O O O O O O O O O Si O Si Si O O O O Si Si O O Si Hf O O O Hf Hf O O O Hf O Hf O Hf Hf O O Hf Hf O O O O Hf O O O O Hf Hf O Hf Hf O O O O O O O O O Hf Hf Hf Hf O O O O O Hf O O Hf O O O O Hf O O O Hf Hf O O O Hf O O O O Nb Nb Nb Nb O O O Th O O O O O O O O O O O O Nb Th O O O Nb", "tags": "100010111010110001101101111100110011101101010001000101011110010100001000112212121111212222222122211212122112112211121222122111111112122211221221111111111111111111111111111", "positions_angstrom": [[9.83, 2.164, 11.217], [0.514, 7.755, 8.145], [7.578, 5.099, 6.184], [5.448, 2.96, 7.538], [3.452, 9.135, 13.183], [6.96, 9.418, 5.967], [9.427, 7.535, 12.035], [9.513, 3.185, 12.456], [2.743, 0.484, 9.616], [1.35, 4.02, 5.599], [3.391, 7.999, 10.799], [0.034, 3.964, 6.584], [1.32, 1.203, 9.919], [5.656, 9.168, 11.69], [3.249, 5.728, 5.83], [6.077, 6.374, 8.438], [7.47, 6.648, 5.61], [9.977, 6.124, 9.97], [10.281, 0.926, 10.284], [3.808, 7.034, 6.594], [6.719, 4.006, 13.308], [5.789, 4.24, 12.043], [5.039, 7.69, 5.765], [10.48, 2.349, 15.377], [1.32, 6.579, 11.87], [10.078, 9.976, 10.994], [7.587, 2.841, 9.37], [5.057, 4.929, 10.811], [6.71, 7.757, 7.871], [0.316, 5.029, 7.775], [7.352, 1.343, 9.396], [4.014, 9.191, 11.693], [4.504, 6.445, 7.968], [2.979, 3.756, 7.671], [10.254, 2.602, 13.768], [3.47, 0.049, 10.98], [9.905, 4.745, 12.18], [4.164, 3.02, 8.495], [10.256, 6.213, 11.568], [0.869, 3.553, 15.907], [4.05, 3.232, 5.347], [2.05, 6.136, 9.439], [5.555, 2.891, 5.932], [9.611, 9.124, 12.313], [9.461, 0.794, 8.778], [3.743, 1.508, 8.903], [9.966, 0.881, 7.248], [7.337, 0.48, 10.743], [0.534, 10.145, 6.936], [2.902, 4.169, 6.08], [2.411, 9.718, 8.675], [5.983, 6.025, 10.021], [6.595, 4.036, 5.42], [8.549, 5.88, 16.735], [0.008, 2.388, 6.972], [9.045, 1.972, 16.131], [8.116, 9.693, 12.807], [3.72, 5.558, 11.461], [0.718, 0.872, 15.447], [0.559, 6.25, 8.786], [9.084, 4.483, 6.018], [6.757, 10.301, 12.081], [1.488, 8.949, 7.589], [4.533, 3.785, 9.831], [8.576, 0.774, 6.438], [6.12, 1.372, 5.756], [6.996, 5.216, 7.719], [7.029, 0.372, 6.693], [2.621, 6.58, 10.892], [2.605, 8.134, 6.704], [6.599, 0.377, 8.317], [6.583, 7.89, 6.246], [4.476, 7.266, 16.42], [6.744, 9.081, 20.446], [7.722, 5.487, 24.248], [2.803, 0.239, 22.442], [5.575, 3.753, 20.078], [3.914, 8.986, 22.724], [4.062, 0.713, 15.207], [10.58, 3.738, 22.244], [6.697, 4.031, 18.269], [2.708, 5.285, 19.009], [1.74, 0.431, 18.563], [10.551, 3.669, 20.138], [5.28, 1.989, 24.212], [3.063, 9.115, 18.853], [1.328, 0.236, 23.829], [5.333, 0.24, 22.248], [10.529, 1.989, 24.204], [3.917, 1.989, 22.733], [9.164, 5.486, 22.72], [10.527, 5.492, 24.2], [7.724, 8.982, 24.249], [8.646, 8.586, 17.014], [2.471, 1.987, 24.256], [6.579, 0.234, 23.833], [5.331, 3.736, 22.249], [9.497, 8.976, 20.523], [1.156, 5.792, 17.321], [8.05, 3.735, 22.441], [5.713, 7.334, 20.143], [6.577, 7.234, 23.826], [1.431, 9.099, 20.278], [6.578, 3.735, 23.834], [9.166, 1.986, 22.726], [6.736, 2.086, 19.975], [6.916, 0.128, 18.434], [2.8, 3.737, 22.443], [9.966, 7.125, 18.668], [2.166, 7.254, 19.07], [10.578, 7.236, 22.237], [8.05, 0.236, 22.439], [1.664, 3.516, 18.781], [4.108, 5.42, 20.458], [7.842, 2.02, 18.075], [1.325, 3.737, 23.832], [8.185, 9.117, 18.889], [3.914, 5.489, 22.726], [2.47, 5.49, 24.25], [10.582, 0.241, 22.241], [9.312, 5.392, 20.554], [5.328, 7.234, 22.242], [7.723, 1.983, 24.252], [5.676, 0.3, 20.103], [1.248, 5.491, 20.435], [4.188, 2.038, 20.643], [10.7, 0.311, 20.086], [9.193, 3.59, 18.633], [4.204, 9.01, 20.572], [7.26, 7.27, 18.799], [7.256, 5.458, 13.832], [1.325, 7.236, 23.824], [6.654, 5.442, 20.363], [2.797, 7.237, 22.432], [5.28, 8.985, 24.199], [9.164, 8.986, 22.718], [5.118, 3.902, 16.616], [9.386, 0.39, 18.54], [8.048, 7.236, 22.431], [2.472, 8.984, 24.249], [8.124, 5.439, 18.861], [10.529, 8.988, 24.194], [5.279, 5.49, 24.204], [1.559, 1.897, 20.599], [4.178, 0.429, 18.751], [2.115, 5.114, 15.747], [7.394, 6.657, 15.271], [2.824, 1.908, 19.205], [10.26, 6.932, 16.445], [6.993, -0.033, 15.401], [9.525, 1.965, 20.661], [10.596, 9.474, 13.545], [9.195, 9.994, 15.462], [6.05, 7.938, 15.31], [5.939, 5.656, 16.271], [6.172, 2.113, 16.747], [3.48, 3.82, 15.427], [4.159, 3.385, 18.523], [3.046, 6.723, 15.106], [11.088, 8.614, 16.208], [6.046, 0.894, 13.035], [5.966, 3.278, 14.565], [4.662, 7.662, 18.458], [7.95, 3.101, 12.821], [3.639, 5.495, 17.221], [11.028, 7.331, 20.18], [2.26, 9.697, 14.894], [3.283, 8.92, 16.778], [8.932, 7.606, 14.809], [10.999, 6.035, 14.975], [5.776, 1.226, 14.939]]}, "run_times": ["melt and quench of 2 cells with the learned potential PET-MAD, 64 runs (171 atoms): 2,318 to 5,538 s each on 4 vCPUs (AMD EPYC, Intel Xeon).", "r²SCAN relaxation, 128 runs (171 atoms): 137 to 704 s each on 16 vCPUs (AMD EPYC, Intel Xeon).", "HSE06 single point, 4 runs (171 atoms): 494 to 1,164 s each on 16 vCPUs (AMD EPYC, Intel Xeon)."]}